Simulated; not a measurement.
{"formula": "LiCeYS4", "space_group": "Imma", "property": "spin–orbit splittings at the band edges", "method": {"name": "r²SCAN with spin–orbit coupling", "program": "dft", "known_error": "In our tests on 11 semiconductors with no atom heavier than tellurium, r²SCAN's split-off energies were typically 5% under the measured ones (in Carrier and Wei, arXiv:cond-mat/0403409), while its gaps are usually too narrow, and its spin splittings have had only one test against measurement (Sakano et al., arXiv:1205.3005)."}, "notes": ["The bands, and so the gap, were made self-consistent with spin–orbit coupling, with no atom moved.", "The crystal has an inversion, which with time reversal keeps every level twofold, so no band's spins are split.", "Coordinates of k are in the reciprocal axes of the conventional cell.", "The remaining notes are on the crystal's structure and ground state.", "r²SCAN leaves the 4f electron of trivalent Ce at the Fermi level, which can make an insulator a metal. A partly filled 4f shell has several states in r²SCAN, and a calculation can end in one that is up to 0.1 eV per atom above the lowest.", "The gap in r²SCAN+rVV10 is typically 20 to 30% too narrow, by our tests."], "caution": "The crystal's structure or ground state is in some doubt; see the notes after the results.", "structure": {"cell": {"a": 7.828, "b": 8.101, "c": 11.129}, "sites": [["Li", "4e", 0, 0.25, 0.6343], ["Ce", "4a", 0, 0, 0], ["Y", "4c", 0.25, 0.25, 0.25], ["S", "8h", 0, 0.0153, 0.2428], ["S", "8i", 0.2355, 0.25, 0.0042]], "relaxed_in": "r²SCAN+rVV10", "starting_structure": "a calculated one from the Alexandria database"}, "values": {"r²SCAN_gap_without_the_coupling_eV": 1.35, "r²SCAN_gap_with_the_coupling_eV": 1.27, "valence_top_at": "zone-boundary point k = (0, 0.5, 0.5)", "conduction_bottom_at": "zone-boundary point k = (0, 0, 1)", "valence_spin_splitting_meV": 0, "valence_spin_splitting_coefficient_α_eV_Å": 0, "conduction_spin_splitting_meV": 0, "conduction_spin_splitting_coefficient_α_eV_Å": 0}, "ground_state": {"method": "r²SCAN+rVV10", "program": "dft", "energy_above_hull_meV_per_atom": 84, "magnetic_order": "none"}, "notes_on_the_results": {"notes": ["Without the coupling, neither edge is a threefold level that lies clear of the other bands, so no split-off energy is given.", "The remaining notes are on the crystal's structure and ground state.", "Its Ce comes out tetravalent, with no moment, which is doubtful in a compound without N, O, F or Cl: in our tests Ce was trivalent in all 30 such compounds that had a gap and a measured structure, though most of their formulas ask for that. So the real crystal, if it exists, may have moments on Ce, and then a narrower gap or none, whatever the method's usual error."]}, "run_times": {"this_property": ["r²SCAN single point, 2 runs (14 atoms): 7 s (3×3×3 k-mesh) and 26 s (5×5×5 k-mesh) on 4 vCPUs.", "r²SCAN single point with band energies (14 atoms, 3×3×3 k-mesh, bands at 55 k-points): 8 s on 16 vCPUs (Intel Xeon).", "r²SCAN single point with band energies (14 atoms, 3×3×3 k-mesh, bands at 29 k-points): 21 s on 4 vCPUs (Intel Xeon).", "r²SCAN+SOC single point with band energies (14 atoms, 3×3×3 k-mesh, with a search for the band edges over many further k-points): 11 s on 16 vCPUs (Intel Xeon).", "Together these used 8.7 vCPU-minutes."]}}